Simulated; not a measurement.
{"formula": "Y(OH)3", "space_group": "P6_3/m", "property": "point defect", "of": {"defect": "interstitial O"}, "method": {"name": "r²SCAN supercell at one k-point, searched from several starting structures in PBEsol, corrected for its size, and set against HSE06's band edges", "program": "VASP 6.6.1, with our DFT code for the band edges and the permittivity, and pydefect 0.10.1 for the correction"}, "notes": ["Charges from +2 to −2 were calculated, in a supercell of 84 atoms whose images lie 9.5 Å apart. There, at one mean-value k-point, away from Γ, VASP relaxed 15 defect structures with PBEsol, and then, with r²SCAN, the best at each charge that the defect held. A relaxation stops, often at its first step in the second functional, once it is predicted to gain under 4 meV more in the first or 8 meV in the second, and that gain is counted. One that runs out of steps may have up to 50 meV left. The size correction (after Kumagai and Oba) uses a static permittivity of 7 to 43 by axis.", "Each charge's spin was chosen at a k-point that splits degenerate levels, and in PBEsol unless another came close there, so a higher one may be the true one. Only its likeliest places were calculated, so a lower one may have been missed. Only the nearest neighbours are listed, so longer bonds may be left out.", "The remaining notes are on the crystal's structure and ground state.", "The gap in r²SCAN is typically 20 to 30% too narrow, by our tests."], "caution": "Some of these results are doubtful; see the notes after them.", "values": {"stable_charges": null, "transition_levels": null, "formation_energy_with_fermi_level_at_valence_band_top_eV": null, "formation_energy_with_fermi_level_in_mid_gap_eV": null}, "structure": {"cell": {"a": 6.28, "c": 3.532}, "sites": [["Y", "2c", "1/3", "2/3", 0.25], ["O", "6h", 0.396, 0.0846, 0.25], ["H", "6h", 0.2767, 0.1381, 0.25]], "relaxed_in": "r²SCAN", "starting_structure": "a measured one from the Crystallography Open Database"}, "ground_state": {"method": "r²SCAN", "program": "our DFT code", "energy_above_hull_meV_per_atom": 0, "magnetic_order": "none"}, "notes_on_the_results": {"notes": ["The band edges are HSE06's, by our DFT code, 5.6 eV apart. Aligned by the mean electrostatic potential, HSE06's valence-band top lies 0.82 eV below r²SCAN's, and its conduction-band bottom 0.39 eV above r²SCAN's, whose gap is 4.35 eV with the supercell's settings. Unless it is said below, a deep level stays put while those edges move, so its depth changes by that edge's shift.", "The defect's levels aren't settled, since at a charge of +2 and 0 a run didn't finish or didn't settle.", "The study goes on without counting those runs of the defect, so none of the numbers below is settled. That leaves no calculated state at a charge of +2, though one there may be stable. It may lie far lower, so any formation energy below may be far too high, and any charge beyond those that were calculated is a guess. As the Fermi level rises through the gap, the defect's charge goes from +1 to 0, then −1, then −2. (+1/0) lies 1.12 eV above the valence-band top and 4.43 eV below the conduction-band bottom. (0/−1) isn't settled: it comes out 2.18 eV above the valence-band top and 3.37 eV below the conduction-band bottom, but would move towards the trapped hole's level by as much as that one is too deep. The crossing (0/−2) doesn't depend on that, and lies 2.32 eV above the valence-band top. (−1/−2) lies 2.46 eV above the valence-band top and 3.09 eV below the conduction-band bottom: its hole traps itself on a single O (one with 3 H and 5 Y neighbours). That comes from the closed shell's own orbital, counted from the band edge, which avoids the self-interaction that spreads such a carrier. This level moves with that edge, so HSE06's shift is no part of its depth.", "At a charge of −2, it has 3 H at 1.42 Å. At a charge of 0, it has 1 H at 1.04 Å, and one H atom has moved 1.0 Å off its site. At a charge of +1, with one unpaired electron and 90% of the atoms' spin on two O, it has 1 O at 1.34 Å and 1 H at 1.53 Å, and one H atom has moved 1.4 Å away from it. At a charge of −1 the defect has the trapped hole. 71% of its orbital is on one O, with 15% in all on two more O nearby. The first O's 3 bonds to H, of 1.42 Å, lengthen by between 0.18 and 0.23 Å, and its 5 bonds to Y, of 3.59 to 3.95 Å, change by between −0.18 and +0.12 Å. The O moves 0.56 Å relative to those neighbours.", "Formation energy, not settled: 1.06 eV with the Fermi level in mid-gap (0.85 eV at the valence-band top and −4.50 eV at the conduction-band bottom), under the conditions of growth that favour the defect most, with a chemical potential, counted from the element at 0 K, of −1.10 eV for O, in equilibrium with O₂ gas at 1000 K and 1 bar. Under the conditions that favour it least, it costs 0.75 eV more. Where the energy is below zero, the defect would form until it had moved the Fermi level.", "At a charge of −1 the defect can capture an electron from the conduction-band bottom, which frees 3.09 eV. Its luminescence isn't settled, since its levels aren't, so these numbers are only for information. The atoms then move, by 3.2 amu^½ Å in mass-weighted distance, and give 1.47 eV to phonons, so the emission peaks at 1.62 eV. Of that relaxation, 0.49 eV is the correction for the cell's size, mostly for the ions' polarisation beyond it. The motion and its forces are only those within the cell. By the forces that set off that motion, the phonons' mean energy is 205 meV, and so the Huang–Rhys factor is 7.2. That makes the band 1.29 eV wide at half its height in the cold, and 1.29 eV at 300 K. The two states' parabolas cross 0.45 eV up, which is the classical barrier to capture without light. Any error in HSE06's gap passes into these energies.", "At a charge of +2 and 0 at least one starting structure didn't settle, or rearranged the whole cell, and is left out.", "The remaining notes are on the crystal's structure and ground state.", "Learned potentials relaxed some other structures of this formula and put them higher, and DFT didn't calculate them, so one may still be lower."], "on_the_method": {"known_error": "This sort of defect wasn't checked systematically, but donors' levels deeper than 0.1 eV were 0.4 eV from measured ones on average, and anion vacancies' 0.6 eV; formation energies were 0.5 eV off for Schottky and Frenkel pairs, nearly all in halides, and a like calculation of neutral oxygen vacancies was 0.8 eV off."}}, "run_times": {"this_property": ["Our DFT code, r²SCAN single point (14 atoms, 112 k-points): 4 s on 4 vCPUs (Intel Xeon).", "Our DFT code, HSE06 single point (14 atoms, 54 k-points): 5 s on 16 vCPUs (Intel Xeon).", "Our DFT code, r²SCAN single point with band energies (14 atoms, 200 k-points, bands at 4 k-points): 6 s on 4 vCPUs (Intel Xeon).", "Our DFT code, r²SCAN DFPT Γ-point phonons, permittivity and Born charges with their ground state (14 atoms, 112 k-points, further k-points of its own for the field's response): 14 s on 16 vCPUs (AMD EPYC).", "pydefect, finite-size charge corrections, 23 runs: 2 to 8 s each on 4 vCPUs (AMD EPYC), summing to 83 s.", "Its runs, timed or not, include those on the perfect crystal, and any on an element, but not those behind its hull of competing phases."]}}